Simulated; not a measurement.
{"formula": "Pd3P2S8", "space_group": "P-3m1", "property": "the paramagnet's gap, local moments and mass enhancement, from its d electrons' repulsion", "method": {"name": "DFT+DMFT, starting from the crystal as relaxed in r²SCAN+rVV10", "program": "w2dynamics 1.1.5; Quantum ESPRESSO 7.5; TRIQS 4.0.2", "settings": {"double_counting": "fixed", "bands": "pbesol", "kelvin": 600, "anion_u": true}, "run_in": "PBEsol+DMFT at 600 K with a fixed double counting", "by_quantity": ["band gap: PBEsol+DMFT at 600 K with a fixed double counting, paramagnetic"], "in_general": "Dynamical mean-field theory solves open d shells' density–density repulsion by quantum Monte Carlo, without magnetic order, spin–orbit coupling or correlations between atoms. It starts from DFT, with a fixed U lowering anions' p levels. U is from linear response (±0.5 eV), and J 70% of the atom's. Gaps are mostly within 1 eV of measurement (Fe₂O₃'s is nearly doubled), γ within about threefold. Some Mott insulators stay metallic. This calculation starts from PBEsol's bands. In our tests its gaps on r²SCAN's and PBEsol's bands differed by up to about 0.8 eV, either way. On r²SCAN's its γ was lower in 9 of 10 metals, typically by 15%, and so further below measurement in 8. On r²SCAN's bands over a third of the high-spin oxides of Mn, Fe and Co didn't settle, and so got no values. On PBEsol's, the fluoride MnF₂'s gap is 2 to 4 eV too narrow. Quantum ESPRESSO gives the bands and U. TRIQS gives the orbitals and lattice sums, and w2dynamics the Monte Carlo, which TRIQS repeats. Our own scripts run the loop, fit the self-energy, and derive gaps, masses and γ.", "caveats": ["A broad band may give none, though it holds many states. The gap is found from a self-energy that is continued from imaginary frequencies, so gaps that differ by under about 0.4 eV may differ only by noise.", "Hund's coupling, the double counting and the use of a U on anions were chosen here to suit measured gaps, masses and heat capacities, perhaps including this crystal's."]}, "values": {"paramagnet's_state_by_DMFT_(insulator_semimetal_bad_metal_damped_metal_or_Fermi_liquid)": "insulator", "paramagnet's_gap_by_DMFT_in_eV": 1.6, "magnetic_ions'_share_of_the_states_at_the_poorer_edge_of_the_gap_by_DMFT_taken_as_0_if_there_is_no_gap_or_a_wide_band_sets_it_in_%": 0, "mass_enhancement_by_DMFT": null, "electronic_heat_capacity_coefficient_γ_by_DMFT_per_formula_unit_in_mJ/(mol_K²)": null, "paramagnet's_largest_lasting_local_moment_along_one_axis_by_DMFT_in_μB": 0, "largest_instantaneous_local_moment_along_one_axis_by_DMFT_in_μB": 0.83}, "structure": {"cell": {"a": 6.882, "c": 7.242}, "sites": [["Pd", "3e", 0.5, 0, 0], ["P", "2d", "1/3", "2/3", 0.3333], ["S", "2d", "1/3", "2/3", 0.5972], ["S", "6i", 0.1794, 0.8206, 0.1872]], "relaxed_in": "r²SCAN+rVV10", "starting_structure": "a measured one from the Crystallography Open Database"}, "notes_on_the_results": {"notes": ["DFT+DMFT of the paramagnet at 600 K, by w2dynamics and TRIQS on Quantum ESPRESSO's PBEsol bands without spin. A fixed U, from linear response in other compounds, acts on the p shells: 2 eV on P and 3 eV on S. The d shells have U from linear response and J at 70% of the free atom's: 5.3 and 0.70 eV for Pd. The double counting is fixed at the bands' own d counts, which holds the shells near those, in place of the density's feedback.", "The paramagnet is an insulator, with a gap of 1.6 eV, where the bands have a gap of 1.4 eV. In their nearest 0.5 eV, the main bodies of states are 35% Pd d on the filled side and 36% Pd d on the empty one.", "Pd's d shell holds 9.14 electrons with its share of the bonds (9.07 in the bands), and that number fluctuates by ±0.66. Electrons in each orbital, lowest level first (x and y lie about along the site's four shortest bonds): dxy 1.97; mixed 1.97; mixed 1.97; dz² 1.98; dx²−y² 1.26.", "Pd's moment is 0.83 μB at any instant, as a root mean square along one axis, and 0.00 μB of that lasts rather than being screened. Its d states peak at about −2.9 and +1.1 eV from the middle of the gap. Peaks that lie over 1 eV away are rough, and may merge. A broad band may give none, though it holds many states. The gap is found from a self-energy that is continued from imaginary frequencies, so gaps that differ by under about 0.4 eV may differ only by noise."]}, "run_times": {"this_calculation": ["Quantum ESPRESSO, DFPT@PBEsol linear-response Hubbard U with its ground state (13 atoms, 1 perturbed atom, coarse k- and q-meshes): 82 s on 16 vCPUs (Intel Xeon)."]}}